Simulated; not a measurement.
{"formula": "Al2SiO5", "space_group": "P-1", "property": "relaxed structure and formation energy", "method": {"name": "r²SCAN", "program": "dft", "known_error": "On oxides and halides in our tests, it missed measured formation enthalpies by 0.07 eV per atom and volumes by 1% on average. Its competing phases and elements may have used one too. Put on one zero, their energies agreed within 0.13 meV per atom in nine of ten, but about one magnetic run in fifty ended in another state."}, "notes": ["A learned potential took the relaxation's first steps, and DFT finished it. No distortion of lower symmetry was looked for, except any that an order of spins or orbitals brings, so the crystal may be unstable against one.", "The hull is built from a list of measured and predicted phases of these elements, in the same method. Most of those were relaxed by a learned potential and then loosely by DFT, which in a few left the potential's cell as it was.", "A label such as Al1 counts that element's sites, in the structure's order.", "The formation energy is relative to fcc Al, diamond Si and O₂ molecules.", "The gap in r²SCAN is typically 20 to 30% too narrow, by our tests."], "structure": {"cell": {"a": 5.572, "b": 7.126, "c": 7.851, "alpha": 74, "beta": 89.98, "gamma": 78.88}, "sites": [["Al", "2i", 0.042, 0.3246, 0.296], ["Al", "2i", 0.1405, 0.9004, 0.3864], ["Al", "2i", 0.3357, 0.1115, 0.083], ["Al", "2i", 0.4504, 0.7028, 0.6988], ["Si", "2i", 0.2065, 0.7037, 0.065], ["Si", "2i", 0.3106, 0.2912, 0.6684], ["O", "2i", 0.0344, 0.2911, 0.0533], ["O", "2i", 0.0711, 0.2823, 0.5547], ["O", "2i", 0.1392, 0.8785, 0.6307], ["O", "2i", 0.1669, 0.8914, 0.1524], ["O", "2i", 0.2558, 0.4983, 0.2309], ["O", "2i", 0.2555, 0.501, 0.7249], ["O", "2i", 0.3192, 0.1223, 0.3151], ["O", "2i", 0.3711, 0.1094, 0.8532], ["O", "2i", 0.4352, 0.7167, 0.9354], ["O", "2i", 0.4549, 0.7249, 0.4546]], "relaxed_in": "r²SCAN", "before_relaxation": {"source": "a measured one from the Crystallography Open Database", "space_group": "P-1", "cell": {"a": 5.574, "b": 7.12, "c": 7.848, "alpha": 74, "beta": 89.97, "gamma": 78.88}, "sites": [["Al", "2i", 0.0419, 0.3253, 0.2959], ["Al", "2i", 0.1404, 0.9002, 0.3861], ["Al", "2i", 0.3353, 0.112, 0.0825], ["Al", "2i", 0.4504, 0.7026, 0.6988], ["Si", "2i", 0.2066, 0.7037, 0.0649], ["Si", "2i", 0.3106, 0.291, 0.6683], ["O", "2i", 0.0343, 0.2916, 0.0532], ["O", "2i", 0.0713, 0.2823, 0.5549], ["O", "2i", 0.1394, 0.8781, 0.6306], ["O", "2i", 0.1667, 0.8916, 0.1521], ["O", "2i", 0.2559, 0.4985, 0.231], ["O", "2i", 0.2559, 0.5007, 0.7248], ["O", "2i", 0.3189, 0.1229, 0.3146], ["O", "2i", 0.3713, 0.1093, 0.8532], ["O", "2i", 0.4357, 0.7165, 0.9357], ["O", "2i", 0.4547, 0.7249, 0.4544]]}}, "values": {"formation_energy_eV_per_atom": -3.206, "energy_above_hull_meV_per_atom": 0, "cohesive_energy_eV_per_atom": 6.46, "band_gap_eV": 6.63, "gap_is_direct": false, "least_direct_gap_eV": 6.74, "density_g_per_cm3": 3.67, "volume_Å3_per_atom": 9.17, "magnetic_order": "none", "dimensions_of_bonding": 3, "is_polar": false, "nearest_neighbours_Å": {"Si–O": 1.62, "Al–O": 1.82}, "neighbours": {"Al1, Al2, Al3 and Al4": "6 O at 1.82 to 1.99 Å [AlO₆ octahedron, angles 79 to 105°]", "Si1 and Si2": "4 O at 1.62 to 1.65 Å [SiO₄ tetrahedron, angles 107 to 113°]", "O1, O2, O4, O5, O6, O8, O9 and O10": "1 Si at 1.62 to 1.65 Å and 2 Al at 1.82 to 1.99 Å", "O3 and O7": "4 Al at 1.85 to 1.98 Å"}, "shortest_distances_of_other_pairs_Å": {"Al–Al": 2.76, "Al–Si": 3.11, "Si–Si": 3.42}, "lowest_mixture_of_other_formulas": [{"formula": "Al2O3", "space_group": "R-3c", "share_of_atoms": 0.625, "formation_energy_eV_per_atom": -3.308, "structure_is_from": "the Materials Project"}, {"formula": "SiO2", "space_group": "P3_221", "share_of_atoms": 0.375, "formation_energy_eV_per_atom": -3.021, "structure_is_from": "the Materials Project"}], "energy_above_that_mixture_meV_per_atom": -6}, "measured": ["Measured at an unlisted temperature: a = 5.574 Å, b = 7.120 Å, c = 7.848 Å, α = 74.00°, β = 89.97° and γ = 78.88° (Yang et al., American Mineralogist 82, 467, 1997; COD 9001836). The relaxed volume is 0.1% larger. In the measured cell, the relaxed fractional coordinates put every atom within 0.01 Å of its measured place.", "The measured enthalpy of formation is −3.36 eV per atom, at 298 K, by calorimetry and phase equilibria, taken here to be of the form with space group P-1 (assessed by Hemingway et al., American Mineralogist, 1991).", "The measured bulk modulus is 193 GPa, by high-pressure x-ray diffraction, on a single crystal (Yang et al., American Mineralogist, 1997).", "The measured heat capacity is 15.2 J/(K·mol of atoms), at 298 K, by calorimetry (assessed by Hemingway et al., American Mineralogist, 1991).", "The measured standard entropy is 10.35 J/(K·mol of atoms), at 298 K, by calorimetry and phase equilibria (assessed by Hemingway et al., American Mineralogist, 1991).", "The measured mean linear thermal expansion is 8.37 × 10⁻⁶/K, from room temperature to 1,073 K, by x-ray diffraction, on a single crystal (quoted by He et al., Matter and Radiation at Extremes, 2016).", "A measured enthalpy of formation is usually for about 298 K, and from the elements in their standard states. It includes zero-point motion and the heat that the compound and its elements take up from 0 K, which a calculated formation energy leaves out.", "Measured: band gap 9.4 eV (kyanite, 300 K, normal-incidence specular reflectance).", "Measured: density 3.674 g/cm³ (kyanite, 298 K).", "Measured: density 3.6 g/cm³ (kyanite, specific gravity).", "Measured: density 3.6 g/cm³ (kyanite, from specific gravity).", "Measured: formation enthalpy -2594.3 kJ/mol (kyanite, 298 K).", "Measured: formation enthalpy -618.7 kcal/mol, or -3.354 eV/atom (kyanite, 298 K).", "Measured: formation enthalpy -2590 kJ/mol, or -3.36 eV/atom (298.15 K, solution calorimetry and heat capacities).", "Measured: volume 9.17 Å³/atom (diffraction)."], "notes_on_the_results": {"notes": ["Through its 6 O, each Al shares edges with 4 to 5 Al, and corners with 0 to 2 Al (Al–O–Al 162 to 165°) and 3 to 5 Si. Through its 4 O, each Si shares corners with 8 Al.", "Another structure of this formula, a measured one (COD 2101671) in space group Pnnm, lies 1 meV per atom above the crystal, which counts as a tie, and its volume is about 16% larger.", "The relaxed crystal is itself among the listed phases, one from the Materials Project, and the Materials Project or the COD lists a sample in its space group.", "No moments survive from a start with parallel spins.", "The band gap is indirect, from a point near k = (−0.19, 0.26, 0.22) to Γ. The least direct gap lies at Γ. Here k is in the reciprocal axes of the conventional cell."]}, "run_times": {"relaxation_and_ground_state": ["The learned potential PET-MAD, first guess at the structure, which DFT may not use (32 atoms): 18 s on 4 vCPUs (Intel Xeon).", "r²SCAN single point, 2 runs (32 atoms): 11 s (36 k-points, spin-polarised) and 16 s (140 k-points) on 16 vCPUs (AMD EPYC).", "r²SCAN relaxation (32 atoms, 36 k-points, 5 steps): 9 s on 16 vCPUs (AMD EPYC).", "r²SCAN single point with band energies, 3 runs (32 atoms, 36 k-points): from 7 s (bands at 22 k-points) to 12 s (bands at 147 k-points) on 16 vCPUs (AMD EPYC), summing to 26 s.", "Together these used 18 vCPU-minutes."]}}